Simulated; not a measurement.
{"formula": "TiPd9Sn2", "space_group": "P4/mmm", "property": "relaxed structure and formation energy", "method": {"name": "r²SCAN", "program": "dft", "known_error": "On alloys and other crystals with few anions or none in our tests, it missed measured formation enthalpies by 0.05 eV per atom and volumes by 1.5% on average. Its competing phases and elements may have used any of our builds. Put on one zero, their energies agreed within 0.13 meV per atom in nine of ten, but about one magnetic run in fifty ended in another state."}, "notes": ["A learned potential took the relaxation's first steps, and DFT finished it. No distortion of lower symmetry was looked for, except any that an order of spins or orbitals brings, so the crystal may be unstable against one.", "The values with spin–orbit coupling rest on a further run, with no atom moved. All the others leave it out.", "The hull is built from a list of measured and predicted phases of these elements, in the same method. Most of those were relaxed by a learned potential and then loosely by DFT, which in a few left the potential's cell as it was.", "In our tests the cohesive energies of 22 transition metals missed by 0.4 eV per atom on average, and a compound carries its elements' errors in proportion.", "The states at the Fermi level are averaged over about 0.1 eV.", "A label such as Pd1 counts that element's sites, in the structure's order.", "The formation energy is relative to ω-Ti (lower in r²SCAN than its usual form), fcc Pd (ferromagnetic in r²SCAN, unlike the real metal; the moments lower that metal by about 10 meV per Pd atom) and grey Sn.", "Our list of phases has no other structure of this formula, so none was compared.", "r²SCAN puts grey tin, the reference for Sn, about 0.1 eV per atom too far below white tin, the metal (against the real difference in Mehl et al., arXiv:2010.07168). So a metal's formation energy can be about 0.1 eV too high for each Sn atom, as our fit to measured intermetallics also finds, with a wide scatter. That changes its energy above the hull only where elemental Sn is a competing phase."], "values": {"formation_energy_eV_per_atom": -0.555, "energy_above_hull_meV_per_atom": 0, "cohesive_energy_eV_per_atom": 4.56, "band_gap_eV": 0.0, "states_at_fermi_level_per_eV_per_atom": 0.2, "unenhanced_sommerfeld_coefficient_mJ_per_K2_per_mol_of_atoms": 0.47, "density_g_per_cm3": 11.03, "volume_Å3_per_atom": 15.59, "magnetic_order": "none", "formation_energy_with_spin_orbit_eV_per_atom": -0.551, "band_gap_with_spin_orbit_eV": 0.0, "states_at_fermi_level_with_spin_orbit_per_eV_per_atom": 0.21, "dimensions_of_bonding": 3, "is_polar": false, "nearest_neighbours_Å": {"Pd–Pd": 2.73, "Ti–Pd": 2.73, "Pd–Sn": 2.81}, "neighbours": {"Ti": "12 Pd (8 at 2.73 and 4 at 2.81 Å) [cuboctahedron]", "Pd1": "8 Pd at 2.73 Å and 4 Ti at 2.81 Å [cuboctahedron]", "Pd2": "8 Pd (4 at 2.81 and 4 at 2.83 Å) and 4 Sn at 2.83 Å [cuboctahedron]", "Pd3": "4 Sn at 2.81 Å and 8 Pd (4 at 2.83 and 4 at 2.85 Å) [cuboctahedron]", "Pd4": "2 Ti at 2.73 Å, 8 Pd (2 at 2.73, 4 at 2.81 and 2 at 2.85 Å) and 2 Sn at 2.85 Å [cuboctahedron]", "Sn": "12 Pd (4 at 2.81, 4 at 2.83 and 4 at 2.85 Å) [cuboctahedron]"}, "shortest_distances_of_other_pairs_Å": {"Ti–Sn": 3.92, "Ti–Ti": 3.97, "Sn–Sn": 3.97}, "lowest_mixture_of_other_formulas": [{"formula": "TiPd15Sn4", "space_group": "P4/mmm", "share_of_atoms": 0.714, "formation_energy_eV_per_atom": -0.534, "structure_is_from": "Alexandria"}, {"formula": "Ti2Pd9Sn", "space_group": "P4/mmm", "share_of_atoms": 0.286, "formation_energy_eV_per_atom": -0.608, "structure_is_from": "Alexandria"}], "energy_above_that_mixture_meV_per_atom": 0}, "structure": {"cell": {"a": 3.969, "c": 11.877}, "sites": [["Ti", "1a", 0, 0, 0], ["Pd", "1c", 0.5, 0.5, 0], ["Pd", "2e", 0, 0.5, 0.5], ["Pd", "2h", 0.5, 0.5, 0.3301], ["Pd", "4i", 0, 0.5, 0.158], ["Sn", "2g", 0, 0, 0.3305]], "relaxed_in": "r²SCAN", "before_relaxation": {"source": "a calculated one from the Alexandria database", "space_group": "P4/mmm", "cell": {"a": 4.004, "c": 11.996}, "sites": [["Ti", "1a", 0, 0, 0], ["Pd", "1c", 0.5, 0.5, 0], ["Pd", "2e", 0, 0.5, 0.5], ["Pd", "2h", 0.5, 0.5, 0.3299], ["Pd", "4i", 0, 0.5, 0.1577], ["Sn", "2g", 0, 0, 0.3306]]}}, "notes_on_the_results": {"notes": ["The relaxed crystal is itself among the listed phases, one from Alexandria.", "No lower state came from starting with parallel or opposed spins."]}, "run_times": {"relaxation_and_ground_state": ["The learned potential PET-MAD, first guess at the structure, which DFT may not use (12 atoms): 11 s on 4 vCPUs (Intel Xeon).", "r²SCAN single point, 9 runs (12 atoms): from 10 s (50 k-points, spin-polarised) to 23 s (486 k-points) on 4 vCPUs, summing to 2.3 min.", "r²SCAN single point, 3 runs (24 atoms, spin-polarised, light settings): from 15 s (98 k-points) to 28 s (128 k-points) on 16 vCPUs (AMD EPYC), summing to 60 s.", "r²SCAN relaxation (12 atoms, 196 k-points, 5 steps): 10 s on 16 vCPUs (AMD EPYC).", "r²SCAN single point with band energies (12 atoms, 256 k-points, bands at 126 k-points): 13 s on 16 vCPUs (AMD EPYC).", "r²SCAN single point with density of states (12 atoms, 150 k-points, 1,200-point k-mesh for the density of states): 13 s on 16 vCPUs (AMD EPYC).", "r²SCAN+SOC single point with density of states (12 atoms, 150 k-points, 1,200-point k-mesh for the density of states): 49 s on 16 vCPUs (AMD EPYC).", "Together these used 49 vCPU-minutes."]}}